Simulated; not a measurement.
{"material": "amorphous Nb₀.₈La₀.₂O₂.₃ on GaN", "family": "amorphous insulators on GaN and silicon carbide", "design": {"channel": "GaN", "host": "Nb", "guest": "La", "share": 0.2, "nitrogen": 0}, "what": "band alignment of amorphous Nb₀.₈La₀.₂O₂.₃ on GaN(0001)", "method": "The line-up is the mean of 10 stacks in r²SCAN, and the insulator's edges are the median of 6 vibrating cells in dielectric-dependent PBE0. All were quenched with the learned potential PET-MAD. The channel's edges are HSE06's, with spin–orbit coupling. The code is our DFT code, but for the channel's lattice and spin–orbit shift and the permittivity, which are VASP's. The interfaces are abrupt, with no interlayer. A stack has a gap if r²SCAN gives it over 0.3 eV at its one k-point. The others are averaged in, and the barriers are unsound if they are the majority. VASP is version 6.6.1, in our patched build r9 for the channel, and our patched build r10 for the permittivity. Stacks and cells of the glass are tested by their structures, with limits of our own, and those that fail are left out of the means. A stack fails if no chain of bonds leads through its insulator, if it holds a molecule of N₂, or if it partly crystallised. A cell of the glass fails for either of the last two reasons, and also counts as partly crystallised if neighbouring cations' bond-order vectors q₆ overlap by over 0.5 on average. One with a bond between two anions is also run in r²SCAN on 2×2×2 k-points, and fails unless it has a gap of at least 0.5 eV there. Any that fail several tests are counted under only one. The method's own check against measurements was made without these tests. In 1 of the 6 cells of the glass that count, the relaxation stopped with a force of over 0.1 eV/Å left. The largest is 0.19 eV/Å. In 4 of the 6 cells of the glass that count, the conduction edge passes over a different number of empty levels in the snapshot than at rest, so its shift with the vibrations is partly a change of level. PET-MAD gives forces in two ways, as the gradient of its energy and by a quicker direct prediction, which needn't agree with it. The glass alone was quenched with the gradient. The stacks, and the glasses in the method's own check against measurements, were quenched with the direct forces. On average, the middles of the stacks' films are 82% as dense as the glass. The optical permittivity is from r²SCAN in VASP.", "check_against_measurements": {"summary": "Barriers for holes were compared with 18 photoemission values from three groups, mostly of simple oxides on GaN. A change of insulator within one group's values was 0.63 eV off, against 1.03 eV for predicting no change, but among the metal oxides alone it was hardly better than predicting no change. Barriers for electrons failed the same check (1.6 eV off, no better than no change), and oxynitrides, the interface's own dipole and the other properties are unchecked.", "properties": {"barrier for holes": {"bar": "missed, with an error in a change of 0.63 eV, where 0.5 was allowed and predicting no change gives 1.03", "least_change_taken_as_resolved": "0.65 eV"}}, "failed": {"barrier for electrons": "an error in a change of 1.63 eV, against a bar of 0.50 and 1.60 for predicting no change"}}, "known_limit": "Against 12 measured cases on GaN and SiC, ten of this method's conduction edges were within about 0.8 eV, as often high as low. MgO's was about 3 eV too low, and that of an oxide of Al and Ti 1.5 eV too high. So a change in the barrier for electrons between insulators was no better than predicting none.", "caveats": ["By our own rule, a cell is partly crystallised if its cations' strongest Bragg peak is over half a perfect crystal's. Glassy ones have 0.15 to 0.4 of it, and some lie between.", "The hybrid's gaps of these glasses can miss those of real films by about 2 eV either way. Silica's is 9.9 eV against a measured 8.9 (Afanas'ev and Stesmans, 2000), and MgO's barriers on GaN are 2.3 eV for holes and 0.1 for electrons, against a measured 1.2 and 2.8 (Supardan and colleagues, 2019)."], "percent_of_stacks_with_a_gap": 100.0, "channel_gap_ev": 3.154, "values": {"electron_barrier_ev": 0.983, "hole_barrier_ev": 0.981, "insulator_gap_ev": 5.118, "density_g_cm3": 4.329, "optical_permittivity": 3.998}, "standard_errors_of_sampling": {"electron_barrier_ev": 0.119, "hole_barrier_ev": 0.105, "insulator_gap_ev": 0.096, "density_g_cm3": 0.047, "optical_permittivity": 0.071}, "tests_of_the_structures": {"stacks": {"calculated": 10, "passed": 10}, "cells_of_the_glass": {"calculated": 6, "passed": 6}}, "definitions": "The barrier for holes is the channel's valence edge less the insulator's, and that for electrons is the insulator's conduction edge less the channel's. By our own rule, the glass's valence edge passes over one filled level for every 20 anions, which in oxides usually puts it 0.2 to 0.7 eV under the highest, and with nitrogen can put it further. Its conduction edge passes over up to as many empty levels that are spread over fewer than ten atoms.", "run_times": ["r²SCAN and HSE06 on the channel's crystal in our DFT code (4 atoms): 11 s on 16 vCPUs (Intel Xeon).", "melt and quench of the insulator on the channel with PET-MAD, 10 runs (276 atoms): 1,165 to 1,788 s each on 16 vCPUs (AMD EPYC).", "r²SCAN relaxation of the stack in our DFT code, 10 runs (366 atoms): 422 to 1,496 s each on 16 vCPUs (Intel Xeon).", "melt, quench and vibrations of the glass with PET-MAD, on its energy's gradient, 6 runs (99 atoms): 2,965 to 4,524 s each on 4 vCPUs (AMD EPYC).", "r²SCAN relaxation of the glass in our DFT code, 6 runs (99 atoms): 194 to 947 s each on 16 vCPUs (AMD EPYC, Intel Xeon).", "levels of the glass in our DFT code, once with HSE06 and twice with dielectric-dependent PBE0, 6 runs (99 atoms): 250 to 1,086 s each on 16 vCPUs (AMD EPYC, Intel Xeon)."]}